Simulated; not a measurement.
{"formula": "C20H15NS", "space_group": "P2_1", "property": "relaxed structure and formation energy", "method": {"name": "r²SCAN+rVV10", "program": "dft", "known_error": "On molecular and organic crystals with hydrogen in our tests, none with a Hubbard U, it put 14 formation energies 0.1 eV per atom below their measured enthalpies, and made volumes 5% too small, on average. Its competing phases and elements may have used any of our builds. Put on one zero, their energies agreed within 0.13 meV per atom in nine of ten, but about one magnetic run in fifty ended in another state."}, "notes": ["The hull is built from a list of measured and predicted phases of these elements, in the same method. Most of those were relaxed by a learned potential and then loosely by DFT, which in a few left the potential's cell as it was.", "The formation energy leaves out zero-point energy, which matters with so much hydrogen, and in our tests those of compounds rich in N–H bonds lay 0.06 to 0.19 eV per atom below their measured enthalpies.", "The cohesive energy is relative to free atoms, and not to free molecules.", "An organic compound can lie far above the hull and still keep, since its bonds change only over high barriers.", "The groups are judged by their atoms' distances, and leave out bonds to metals.", "A label such as C1 counts that element's sites, in the structure's order.", "The formation energy is relative to graphite, H₂ molecules, N₂ molecules and orthorhombic S₈.", "Our list of phases has no other structure of this formula, so none was compared.", "In a crystal of molecules, the gap in r²SCAN+rVV10 was typically 35 to 45% narrower than by G₀W₀ in our tests."], "structure": {"cell": {"a": 6.02, "b": 7.412, "c": 16.51, "beta": 98.57}, "sites": [["C", "2a", 0.0076, 0, 0.2662], ["C", "2a", 0.0188, 0.8868, 0.1943], ["C", "2a", 0.0328, 0.6808, 0.0527], ["C", "2a", 0.0855, 0.6909, 0.6372], ["C", "2a", 0.1091, 0.1013, 0.3955], ["C", "2a", 0.1507, 0.6285, 0.7185], ["C", "2a", 0.1589, 0.1807, 0.9094], ["C", "2a", 0.1438, 0.1923, 0.5403], ["C", "2a", 0.1667, 0.283, 0.8395], ["C", "2a", 0.2131, 0.882, 0.1571], ["C", "2a", 0.219, 0.7807, 0.0867], ["C", "2a", 0.2399, 0.1132, 0.4765], ["C", "2a", 0.2627, 0.203, 0.6188], ["C", "2a", 0.3402, 0.6991, 0.7736], ["C", "2a", 0.3214, 0.3474, 0.1812], ["C", "2a", 0.3985, 0.3216, 0.1081], ["C", "2a", 0.4214, 0.5575, 0.4273], ["C", "2a", 0.4603, 0.0469, 0.4939], ["C", "2a", 0.4806, 0.1353, 0.6356], ["C", "2a", 0.47, 0.2778, 0.2482], ["H", "2a", -0.0267, 0.2432, 0.5281], ["H", "2a", 0.0357, 0.6031, -0.0028], ["H", "2a", 0.1682, 0.7961, 0.6076], ["H", "2a", 0.1842, 0.263, 0.6671], ["H", "2a", 0.1629, 0.4125, 0.1861], ["H", "2a", 0.2896, 0.8969, 0.3434], ["H", "2a", 0.3026, 0.0995, 0.9344], ["H", "2a", 0.3172, 0.2826, 0.8107], ["H", "2a", 0.2525, 0.5028, 0.4149], ["H", "2a", 0.3563, 0.9636, 0.1823], ["H", "2a", 0.3699, 0.7819, 0.058], ["H", "2a", 0.3183, 0.3575, 0.0474], ["H", "2a", 0.4298, 0.6379, 0.3022], ["H", "2a", 0.4395, 0.2832, 0.3111], ["H", "2a", 0.4581, 0.4877, 0.554], ["N", "2a", 0.1639, 0.9886, 0.3354], ["S", "2a", 0.3481, 0.7119, 0.8787]], "relaxed_in": "r²SCAN+rVV10", "before_relaxation": {"source": "a measured one from the Crystallography Open Database", "space_group": "P2_1", "cell": {"a": 6.106, "b": 7.776, "c": 16.731, "beta": 99.35}, "sites": [["C", "2a", 0.0103, 0, 0.2676], ["C", "2a", 0.0184, 0.888, 0.1966], ["C", "2a", 0.0278, 0.6813, 0.0625], ["C", "2a", 0.0717, 0.688, 0.6388], ["C", "2a", 0.1135, 0.1001, 0.3951], ["C", "2a", 0.1389, 0.6279, 0.7187], ["C", "2a", 0.1537, 0.1807, 0.8999], ["C", "2a", 0.1541, 0.1922, 0.5383], ["C", "2a", 0.1596, 0.2829, 0.8338], ["C", "2a", 0.2032, 0.8836, 0.1591], ["C", "2a", 0.2081, 0.7816, 0.0921], ["C", "2a", 0.2435, 0.1107, 0.4769], ["C", "2a", 0.2698, 0.2008, 0.6153], ["C", "2a", 0.3268, 0.6968, 0.7747], ["C", "2a", 0.3429, 0.3364, 0.1761], ["C", "2a", 0.4188, 0.3094, 0.107], ["C", "2a", 0.4294, 0.5515, 0.4258], ["C", "2a", 0.4551, 0.0434, 0.4958], ["C", "2a", 0.4778, 0.1322, 0.634], ["C", "2a", 0.4857, 0.2725, 0.2451], ["H", "2a", 0.0137, 0.2414, 0.5268], ["H", "2a", 0.0299, 0.6138, 0.0167], ["H", "2a", 0.1421, 0.7735, 0.6135], ["H", "2a", 0.2059, 0.2542, 0.6556], ["H", "2a", 0.2093, 0.3917, 0.1789], ["H", "2a", 0.2734, 0.9176, 0.3447], ["H", "2a", 0.2741, 0.1105, 0.9192], ["H", "2a", 0.2849, 0.282, 0.8087], ["H", "2a", 0.2891, 0.5025, 0.4136], ["H", "2a", 0.3262, 0.9503, 0.1794], ["H", "2a", 0.3332, 0.7807, 0.067], ["H", "2a", 0.345, 0.3438, 0.0566], ["H", "2a", 0.4441, 0.6398, 0.3135], ["H", "2a", 0.4559, 0.2809, 0.2978], ["H", "2a", 0.4792, 0.4921, 0.5446], ["N", "2a", 0.1625, 0.9872, 0.3378], ["S", "2a", 0.334, 0.7048, 0.8782]]}}, "values": {"formation_energy_eV_per_atom": 0.026, "energy_above_hull_meV_per_atom": 179, "cohesive_energy_eV_per_atom": 5.3, "band_gap_eV": 2.71, "gap_is_direct": false, "least_direct_gap_eV": 2.77, "density_g_per_cm3": 1.37, "volume_Å3_per_atom": 9.84, "magnetic_order": "none", "covalent_groups_of_non_metals_per_formula_unit": {"C20H15NS": 1}, "dimensions_of_bonding": 0, "is_polar": true, "nearest_neighbours_Å": {"H–N": 1.01, "C–H": 1.08, "C–C": 1.37, "C–N": 1.37, "C–S": 1.71}, "neighbours": {"C1 and C5": "1 N at 1.37 Å and 2 C at 1.38 to 1.46 Å", "C2, C6 and C12": "3 C at 1.40 to 1.46 Å", "C3, C4, C7, C8, C9, C10, C11, C13, C15, C17, C18, C19 and C20": "1 H at 1.08 to 1.09 Å and 2 C at 1.37 to 1.42 Å (C–C–C 108 to 121°)", "C14": "2 C at 1.38 and 1.45 Å (127° apart) and 1 S at 1.73 Å", "C16": "1 H at 1.08 Å, 1 C at 1.37 Å and 1 S at 1.71 Å (C–C–S 112°)", "H1, H2, H3, H4, H5, H7, H8, H9, H10, H11, H12, H13, H14 and H15": "1 C at 1.08 to 1.09 Å", "H6": "1 N at 1.01 Å", "N": "1 H at 1.01 Å and 2 C at 1.37 Å (C–N–C 111°)", "S": "2 C at 1.71 and 1.73 Å (93° apart)"}, "lowest_mixture_of_other_formulas": [{"formula": "C", "share_of_atoms": 0.466}, {"formula": "CH4", "space_group": "I-43m", "share_of_atoms": 0.372, "formation_energy_eV_per_atom": -0.258, "structure_is_from": "the Materials Project"}, {"formula": "(NH4)2S", "space_group": "Fm-3m", "share_of_atoms": 0.112, "formation_energy_eV_per_atom": -0.377, "structure_is_from": "OQMD"}, {"formula": "(NH4)2S5", "space_group": "P2_1/c", "share_of_atoms": 0.051, "formation_energy_eV_per_atom": -0.3, "structure_is_from": "the Materials Project"}], "energy_above_that_mixture_meV_per_atom": 179}, "measured": ["Measured at 291 K: a = 6.106 Å, b = 7.776 Å, c = 16.731 Å and β = 99.35° (Chem.Commun., 2013; COD 7110001). The relaxed volume is 7.1% smaller. In the measured cell, the relaxed fractional coordinates put every atom but H within 0.18 Å of its measured place, and every H within 0.36 Å. A measured place of H is often rough, above all where it was found with X-rays, which hardly see H and put it too near the atom that it is bonded to."], "notes_on_the_results": {"notes": ["DFT reaches this structure both by itself and after a learned potential has taken the relaxation's first steps. No distortion of lower symmetry was looked for, except any that an order of spins or orbitals brings, so the crystal may be unstable against one.", "Its volume ends 7% smaller than in the measured structure from which it began. The calculation leaves out thermal and zero-point expansion.", "The strongest bonds, judged by their lengths, form separate C₂₀H₁₅NS groups, and the shortest contact between those is H–H at 2.24 Å. Between atoms other than H it is C–C at 3.26 Å.", "No moments survive from a start with parallel spins.", "The band gap is indirect, from Γ to a point near k = (0.5, 0.37, 0). The least direct gap lies at a point near k = (0.5, 0.37, 0). Here k is in the reciprocal axes of the conventional cell."]}, "run_times": {"relaxation_and_ground_state": ["The learned potential PET-MAD, first guess at the structure, which DFT may not use (74 atoms): 70 s on 4 vCPUs (AMD EPYC).", "r²SCAN+rVV10 single point, 2 runs (74 atoms, 12 k-points, spin-polarised): 14 to 20 s each on 16 vCPUs (AMD EPYC).", "r²SCAN+rVV10 relaxation, 4 runs (74 atoms): from 11 s (12 k-points, 2 steps) to 71 s (12 k-points, 11 steps) on 16 vCPUs, summing to 2.2 min.", "r²SCAN+rVV10 single point with band energies, 3 runs (74 atoms, 12 k-points): from 23 s (bands at 27 k-points) to 66 s (bands at 57 k-points) on 16 vCPUs, summing to 1.9 min.", "Together these used 79 vCPU-minutes."]}}